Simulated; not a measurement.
{"formula": "ScTaVO6", "space_group": "P4_2nm", "property": "effective masses", "method": {"name": "r²SCAN+U without spin–orbit coupling or phonons, as the bare bands' conductivity masses, averaged over each edge's carriers at 300 K", "program": "The DFT code and BoltzTraP2 26.3.1"}, "notes": ["A carrier's mass is the harmonic mean over directions.", "The distance to the next band is the least at one k-point, among the states within 0.1 eV of the edge.", "A density-of-states mass is that of one band with both spins which would hold as many carriers.", "The moments are held in their order, which a real crystal may have lost at 300 K. Another order, even of nearly the same energy, can halve or double a heavy mass.", "These masses can depend strongly on the U, and with the same U two codes differed by a quarter in one of our tests. Real carriers in such a crystal may hop as small polarons, which are left out.", "Coordinates of k are in the reciprocal axes of the conventional cell.", "The remaining notes are on the crystal's structure and ground state.", "r²SCAN+U can choose the wrong magnetic order, or give one to a crystal that really has none.", "A U can give moments to a compound with one d electron that really has none, as it does the metal SrVO₃, and VO₂, whose ions really pair."], "caution": "Some of these results are doubtful; see the notes after them.", "structure": {"cell": {"a": 4.66, "c": 9.236}, "sites": [["Sc", "2a", 0, 0, 0], ["Ta", "2a", 0, 0, 0.3382], ["V", "2a", 0, 0, 0.6698], ["O", "4c", 0.1871, 0.1871, 0.5052], ["O", "4c", 0.201, 0.201, 0.8274], ["O", "4c", 0.2107, 0.2107, 0.1803]], "relaxed_in": "r²SCAN+U (U = 1 eV on V)", "starting_structure": "a calculated one from the Alexandria database"}, "values": {"electron_mass_mₑ": 4.2, "electron_masses_by_direction_mₑ": {"in the ab plane": 5.6, "along c": 2.8}, "electron_density_of_states_mass_mₑ": 6.0, "effective_density_of_conduction_states_at_300_K_per_cm3": 3.7e+20, "conduction_bottom_at": "near k = (0.21, 0.21, 0)", "distance_to_the_next_conduction_band_of_its_spin_eV": 0.0, "distance_to_the_conduction_bottom_of_the_other_spin_eV": 0.69, "hole_mass_mₑ": 6.5, "hole_masses_by_direction_mₑ": {"in the ab plane": 4.6, "along c": 33}, "hole_density_of_states_mass_mₑ": 10, "effective_density_of_valence_states_at_300_K_per_cm3": 8e+20, "valence_top_at": "near k = (0.21, 0.21, 0)", "distance_to_the_next_valence_band_of_its_spin_eV": 0.0, "distance_to_the_valence_top_of_the_other_spin_eV": 0.65}, "ground_state": {"method": "r²SCAN+U", "program": "dft", "energy_above_hull_meV_per_atom": 50, "magnetic_order": "ferromagnetic"}, "notes_on_the_results": {"notes": ["The gap of these bands, 1.21 eV, is well under HSE06's, 2.78, but HSE06 can overstate the gaps of such compounds, so either may be the nearer."], "on_the_method": {"known_error": "We have no test on magnets or on bands as narrow as its electrons' and holes', whose masses depend strongly on the functional and the U, and whose real carriers often hop as small polarons."}}, "run_times": {"this_property": ["r²SCAN+U single point with band energies, 6 runs (18 atoms, 256 k-points, spin-polarised): from 17 s (bands at 2 k-points) to 1.9 min (bands at 320 k-points) on 16 vCPUs (AMD EPYC), summing to 5.5 min.", "BoltzTraP2, band interpolation and Boltzmann transport (18 atoms, 6 bands, 433 irreducible k-points): 7 s on 4 vCPUs (AMD EPYC).", "Together these used 89 vCPU-minutes."]}}